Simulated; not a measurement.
{"formula": "Zr2TiPt", "space_group": "P4/mmm", "property": "orbital make-up of the electronic states", "method": {"name": "r²SCAN, with Löwdin's projections of the states", "program": "our DFT code", "known_error": "In our tests on 61 crystals, our DFT code and VASP agreed within 0.05 eV on a centre and 1 point on a share nine times in ten, but another choice of orbitals often changes a share by 10 to 60% of itself, and typically moves a centre by 0.1 eV, or by 0.3 for an early metal's d and 0.7 for a metal's p."}, "notes": ["Our DFT code projects the states on free atoms' orbitals, made orthogonal by Löwdin's method, and our own script averages over energy, so counts and shares are approximate.", "A shell's centre is the mean energy of the middle 80% of its filled states, over all its element's atoms, and its marks are the means around their 10% and 90% points. Its count includes its share of the bonds, so a formally empty shell has one too.", "Energies are from the Fermi level, and states are counted down to −12 eV, or −17 for Zr 4d and Ti 3d. A shell may have gaps between its marks, so its centre is a mean and needn't be a level. Weight in a distant band can pull a mark far out, and the centre too.", "Densities of states are of both spins, and are converged to about 5%, except beside narrow peaks and in dips. Those at the Fermi level are averaged over about 0.1 eV, so beside a steep edge they take in its tail.", "The rest of the states lies in shells that aren't named, such as most elements' outer s, or in no orbital, as between the atoms. Most metals' empty p shells aren't projected on, so their neighbours' counts and shares take in part of that weight.", "These states are calculated without spin–orbit coupling, which would split Pt 5d.", "The remaining notes are on the crystal's structure and ground state.", "r²SCAN can give a metal moments that are too large, or that the real one lacks, and can choose the wrong order."], "values": {"filled_shells": {"Zr 4d": {"electrons_per_atom": 3.1, "centre_eV": -2.05, "lower_mark_eV": -4.7, "upper_mark_eV": -0.4}, "Ti 3d": {"electrons_per_atom": 2.9, "centre_eV": -1.1, "lower_mark_eV": -2.5, "upper_mark_eV": -0.4}, "Pt 5d": {"electrons_per_atom": 8.9, "centre_eV": -4.06, "lower_mark_eV": -4.9, "upper_mark_eV": -2.3}}, "states_at_the_fermi_level_per_eV_per_atom": 0.78, "mean_states_per_eV_per_atom_in_ranges_from_the_fermi_level": {"−1.5 to 0 eV": 1.12, "−0.3 to 0 eV": 0.64, "0 to 0.3 eV": 0.92, "0 to 1.5 eV": 1.03}, "shares_at_the_fermi_level_percent": {"Zr 4d": 57, "Ti 3d": 20, "Pt 5d": 8, "the rest": 15}, "states_at_the_fermi_level_per_eV_per_atom_of_its_element": {"Zr 4d": 0.88, "Ti 3d": 0.63, "Pt 5d": 0.25}}, "structure": {"cell": {"a": 3.411, "c": 6.657}, "sites": [["Zr", "2g", 0, 0, 0.2579], ["Ti", "1c", 0.5, 0.5, 0], ["Pt", "1d", 0.5, 0.5, 0.5]], "relaxed_in": "r²SCAN", "starting_structure": "a calculated one from the Alexandria database"}, "ground_state": {"method": "r²SCAN", "program": "our DFT code", "energy_above_hull_meV_per_atom": 83, "magnetic_order": "antiferromagnetic"}, "notes_on_the_results": {"notes": ["Within 1.5 eV of the Fermi level the density of states, per eV and atom and averaged over about 0.1 eV, is highest (1.79) at −1.15 eV. It stays above half of that from −1.58 to −0.53 eV, which reaches beyond those 1.5 eV. Within 1.5 eV of the Fermi level it is lowest (0.52) at the upper end of that range."]}, "run_times": {"this_property": ["Our DFT code, r²SCAN single point with density of states (8 atoms, 384 k-points, 1,960-point k-mesh for the density of states, spin-polarised): 11 s on 16 vCPUs (AMD EPYC)."]}}